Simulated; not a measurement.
{"formula": "Pt4AgAu4", "space_group": "I4/mmm", "property": "orbital make-up of the electronic states", "method": {"name": "r²SCAN, with Löwdin's projections of the states", "program": "our DFT code", "known_error": "In our tests on 61 crystals, our DFT code and VASP agreed within 0.05 eV on a centre and 1 point on a share nine times in ten, but another choice of orbitals often changes a share by 10 to 60% of itself, and typically moves a centre by 0.1 eV, or by 0.3 for an early metal's d and 0.7 for a metal's p."}, "notes": ["Our DFT code projects the states on free atoms' orbitals, made orthogonal by Löwdin's method, and our own script averages over energy, so counts and shares are approximate.", "A shell's centre is the mean energy of the middle 80% of its filled states, over all its element's atoms, and its marks are the means around their 10% and 90% points. Its count includes its share of the bonds, so a formally empty shell has one too.", "Energies are from the Fermi level, and states are counted down to −12 eV. A shell may have gaps between its marks, so its centre is a mean and needn't be a level. Weight in a distant band can pull a mark far out, and the centre too.", "Densities of states are of both spins, and are converged to about 5%, except beside narrow peaks and in dips. Those at the Fermi level are averaged over about 0.1 eV, so beside a steep edge they take in its tail.", "The rest of the states lies in shells that aren't named, such as most elements' outer s, or in no orbital, as between the atoms. Most metals' empty p shells aren't projected on, so their neighbours' counts and shares take in part of that weight.", "These states are calculated without spin–orbit coupling, which would split Au 5d and Pt 5d."], "values": {"filled_shells": {"Pt 5d": {"electrons_per_atom": 9.1, "centre_eV": -2.69, "lower_mark_eV": -5.6, "upper_mark_eV": -0.5}, "Ag 4d": {"electrons_per_atom": 9.8, "centre_eV": -4.32, "lower_mark_eV": -6.1, "upper_mark_eV": -2.3}, "Au 5d": {"electrons_per_atom": 9.7, "centre_eV": -4.21, "lower_mark_eV": -6.2, "upper_mark_eV": -1.7}}, "states_at_the_fermi_level_per_eV_per_atom": 0.58, "mean_states_per_eV_per_atom_in_ranges_from_the_fermi_level": {"−1.5 to 0 eV": 1.2, "−0.3 to 0 eV": 0.76, "0 to 0.3 eV": 0.5, "0 to 1.5 eV": 0.31}, "shares_at_the_fermi_level_percent": {"Pt 5d": 66, "Au 5d": 14, "Ag 4d": 1, "the rest": 19}, "states_at_the_fermi_level_per_eV_per_atom_of_its_element": {"Pt 5d": 0.86, "Ag 4d": 0.065, "Au 5d": 0.19}}, "structure": {"cell": {"a": 8.652, "c": 3.943}, "sites": [["Pt", "8i", 0.339, 0, 0], ["Ag", "2a", 0, 0, 0], ["Au", "8h", 0.333, 0.333, 0]], "relaxed_in": "r²SCAN", "starting_structure": "a calculated one from the Alexandria database"}, "ground_state": {"method": "r²SCAN", "program": "our DFT code", "energy_above_hull_meV_per_atom": 43, "magnetic_order": "none"}, "notes_on_the_results": {"notes": ["Within 1.5 eV of the Fermi level the density of states, per eV and atom and averaged over about 0.1 eV, is highest (1.71) at −1.00 eV. Within 1.5 eV of the Fermi level it is lowest (0.20) at +1.30 eV."]}, "run_times": {"this_property": ["Our DFT code, r²SCAN single point with density of states (9 atoms, 10×10×10 k-mesh, 18×18×18 k-mesh for the density of states): 78 s on 16 vCPUs (Intel Xeon)."]}}